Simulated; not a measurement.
{"formula": "KNaO", "space_group": "P4/nmm", "property": "Seebeck coefficient against doping and temperature", "of": {"carriers": "holes"}, "method": {"name": "Boltzmann equation at a constant relaxation time, on r²SCAN's bands with spin–orbit coupling", "program": "The DFT code and BoltzTraP2 26.3.1", "known_error": "In our only tests with gaps over 1 eV in r²SCAN, on three oxides and TiCoSb, whose gaps reach 2.2 eV, it fell short of all 14 measured coefficients, typically by a third."}, "notes": ["BoltzTraP2 interpolated the bands from 98 k-points that symmetry leaves distinct, and misses further points near the edges by about 4 meV.", "Each mass is that of one parabolic band with as many holes and the same conductivity or Seebeck coefficient.", "The values without an axis are for grains of all orientations side by side.", "While one sign of carrier conducts, the coefficient depends on how the relaxation time changes with energy, and not on its length. The second set of values has scattering in proportion to the density of states, which in doped crystals missed measurements by more, nearly always falling short, and sometimes had the wrong sign.", "Doping only moves the Fermi level in the static crystal's bands, which is crude at 10²¹ per cm³. Phonon drag and polarons are left out, and whether the crystal can be so doped or so heated isn't calculated.", "The remaining notes are on the crystal's structure and ground state.", "The gap in r²SCAN is typically 20 to 30% too narrow, by our tests."], "caution": "Some of these results are doubtful; see the notes after them.", "values": {"net_doping_per_cm3": [1e+18, 1e+19, 1e+20, 1e+21], "seebeck_coefficient_microvolt_per_K": {"300 K": [732, 534, 339, 165], "600 K": [866, 668, 470, 280], "900 K": [929, 731, 533, 337]}, "seebeck_coefficient_with_scattering_by_density_of_states_microvolt_per_K": {"300 K": [638, 440, 248, 80], "600 K": [763, 565, 368, 178], "900 K": [843, 645, 447, 254]}, "seebeck_coefficient_by_axis_microvolt_per_K": {"a": {"300 K": [737, 539, 344, 170], "600 K": [871, 672, 475, 284], "900 K": [931, 733, 535, 339]}, "c": {"300 K": [714, 516, 320, 141], "600 K": [842, 644, 447, 258], "900 K": [919, 721, 523, 329]}}, "conductivity_over_relaxation_time_1e18_per_ohm_m_s": {"300 K": [0.006, 0.059, 0.59, 5.1], "600 K": [0.0035, 0.035, 0.35, 3.3], "900 K": [0.0026, 0.026, 0.26, 2.5]}, "conductivity_over_relaxation_time_by_axis_1e18_per_ohm_m_s": {"a": {"300 K": [0.0072, 0.072, 0.71, 6.3], "600 K": [0.0044, 0.044, 0.44, 4.2], "900 K": [0.0033, 0.033, 0.33, 3.2]}, "c": {"300 K": [0.0034, 0.034, 0.33, 2.7], "600 K": [0.0016, 0.016, 0.16, 1.5], "900 K": [0.0011, 0.011, 0.11, 1.1]}}, "fermi_level_below_the_valence_band_top_eV": {"300 K": [-0.15, -0.09, -0.03, 0.05], "600 K": [-0.38, -0.27, -0.15, -0.02], "900 K": [-0.65, -0.47, -0.29, -0.11]}, "conductivity_mass_in_electron_masses": {"300 K": [4.7, 4.7, 4.8, 5.5], "600 K": [8.0, 8.0, 8.1, 8.6], "900 K": [11, 11, 11, 11]}, "seebeck_mass_in_electron_masses": {"300 K": [6.4, 6.4, 6.5, 7.0], "600 K": [9.0, 9.0, 9.0, 9.4], "900 K": [9.7, 9.7, 9.8, 9.8]}, "highest_power_factor_over_relaxation_time_1e10_W_per_m_K2_s": {"300 K": 14, "600 K": 26, "900 K": 28}, "doping_at_that_power_factor_per_cm3": {"300 K": 1e+21, "600 K": 1e+21, "900 K": 1e+21}, "seebeck_coefficient_at_that_power_factor_microvolt_per_K": {"300 K": 165, "600 K": 280, "900 K": 337}, "gap_of_these_bands_eV": 3.02}, "structure": {"origin_choice": 2, "cell": {"a": 3.966, "c": 6.175}, "sites": [["K", "2c", 0.25, 0.25, 0.365], ["Na", "2a", 0.75, 0.25, 0], ["O", "2c", 0.25, 0.25, 0.7937]], "relaxed_in": "r²SCAN", "starting_structure": "a calculated one from the Materials Project"}, "ground_state": {"method": "r²SCAN", "program": "dft", "energy_above_hull_meV_per_atom": 2, "magnetic_order": "none"}, "notes_on_the_results": {"notes": ["The bands have a gap of 3.02 eV, against a gap of 3.03 eV without spin–orbit coupling.", "Within 0.3 eV of their top, the valence bands have maxima at Z (one valley), at Z (one valley, 0.02 eV lower), at a point near k = (0.16, 0.16, 0) (one valley, 0.10 eV lower), at Γ (one valley, 0.21 eV lower) and further off at other points. Here k is in the reciprocal axes of the conventional cell. Valleys with a barrier of under 15 meV between them count as one.", "The highest power factor is sought among the dopings of 10¹⁷ to 10²¹ per cm³ that give the coefficient the carriers' own sign, and leave the Fermi level within 0.5 eV of the gap. At 300, 600 and 900 K it is still rising at one of those limits."]}, "run_times": {"this_property": ["r²SCAN+SOC single point with band energies, 2 runs (6 atoms, 96 k-points): 8 s (bands at 17 k-points) and 12 s (bands at 50 k-points) on 4 vCPUs (AMD EPYC).", "r²SCAN+SOC single point with band energies (6 atoms, 96 k-points, bands at 63 k-points): 6 s on 16 vCPUs (AMD EPYC).", "BoltzTraP2, band interpolation and Boltzmann transport (6 atoms, 7 bands, 98 irreducible k-points): 9 s on 4 vCPUs (Intel Xeon).", "BoltzTraP2, band interpolation and search for valleys (6 atoms, 7 bands, 98 irreducible k-points): 5 s on 4 vCPUs (Intel Xeon).", "Together these used 3.9 vCPU-minutes."]}}